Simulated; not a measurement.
{"formula": "DyBi2O4I", "space_group": "P4/mmm", "property": "relaxed structure and formation energy", "method": {"name": "r²SCAN", "program": "Our DFT code, and our DFT code for spin–orbit coupling", "known_error": "On compounds of trivalent lanthanides with 4f in the core in our tests, it missed measured volumes by 1.5% and five formation enthalpies by 0.1 eV per atom on average. Its competing phases and elements may have used one too. Put on one zero, their energies agreed within 0.13 meV per atom in nine of ten, but about one magnetic run in fifty ended in another state."}, "notes": ["A learned potential took the relaxation's first steps, and DFT finished it. No distortion of lower symmetry was looked for, except any that an order of spins or orbitals brings, so the crystal may be unstable against one.", "The values with spin–orbit coupling rest on a further run, with no atom moved. All the others leave it out. In our tests on four compounds of Pb, formation energies lay 0.12 eV per atom below measured enthalpies on average without the coupling, and 0.03 below with it.", "The hull is built from a list of measured and predicted phases of these elements, in the same method. Most of those were relaxed by a learned potential and then loosely by DFT, which in a few left the potential's cell as it was.", "Our list of phases has no other structure of this formula, so none was compared.", "Dy is calculated as trivalent, with its 4f electrons held in the core, so their moment and levels are left out. Its PAW file is pslibrary's, regenerated with an added f projector that was set by agreement with VASP.", "The gap in r²SCAN is typically 20 to 30% too narrow, by our tests.", "With spin–orbit coupling a gap in r²SCAN is usually too narrow, so it needn't be nearer the real one than the gap without."], "values": {"formation_energy_eV_per_atom": -2.105, "energy_above_hull_meV_per_atom": 0, "band_gap_eV": 1.76, "gap_is_direct": false, "least_direct_gap_eV": 2.23, "density_g_per_cm3": 8.67, "volume_Å3_per_atom": 18.47, "magnetic_order_without_4f_moments": "none", "formation_energy_with_spin_orbit_eV_per_atom": -1.994, "band_gap_with_spin_orbit_eV": 1.34, "least_direct_gap_with_spin_orbit_eV": 1.56, "dimensions_of_bonding": 3, "is_polar": false, "nearest_neighbours_Å": {"Bi–O": 2.24, "Dy–O": 2.39, "Bi–I": 3.65}, "neighbours": {"Dy": "8 O at 2.39 Å [DyO₈ cube]", "Bi": "4 O at 2.24 Å and 4 I at 3.65 Å", "O": "2 Bi at 2.24 Å and 2 Dy at 2.39 Å", "I": "8 Bi at 3.65 Å"}, "shortest_distances_of_other_pairs_Å": {"Dy–Bi": 3.7, "Dy–Dy": 3.91, "Bi–Bi": 3.91}, "lowest_mixture_of_other_formulas": [{"formula": "Bi4O5I2", "space_group": "P2_1", "share_of_atoms": 0.688, "formation_energy_eV_per_atom": -1.2, "structure_is_from": "the Materials Project"}, {"formula": "Dy2O3", "space_group": "Ia-3", "share_of_atoms": 0.312, "formation_energy_eV_per_atom": -3.904, "structure_is_from": "the Materials Project"}], "energy_above_that_mixture_meV_per_atom": -61}, "measured": ["Measured at an unlisted temperature: a = 3.906 Å and c = 9.562 Å (Schmidt et al., Zeitschrift für anorganische und allgemeine Chemie 626, 125, 2000; COD 1526547). The relaxed volume is 1.2% larger. In the measured cell, the relaxed fractional coordinates put every atom within 0.05 Å of its measured place.", "Measured: volume 18.23 Å³/atom (diffraction)."], "structure": {"cell": {"a": 3.907, "c": 9.677}, "sites": [["Dy", "1a", 0, 0, 0], ["Bi", "2h", 0.5, 0.5, 0.2543], ["O", "4i", 0, 0.5, 0.1414], ["I", "1b", 0, 0, 0.5]], "relaxed_in": "r²SCAN", "before_relaxation": {"source": "a measured one from the Crystallography Open Database", "space_group": "P4/mmm", "cell": {"a": 3.906, "c": 9.562}, "sites": [["Dy", "1a", 0, 0, 0], ["Bi", "2h", 0.5, 0.5, 0.2591], ["O", "4i", 0, 0.5, 0.143], ["I", "1b", 0, 0, 0.5]]}}, "notes_on_the_results": {"notes": ["The formation energy is relative to hcp Dy (with weak ferromagnetic 5d moments in r²SCAN; another order or stacking of that metal may lie slightly lower), rhombohedral Bi, O₂ molecules and solid I₂.", "The relaxed crystal is itself among the listed phases, one from the Materials Project, and the Materials Project or the COD lists a sample in its space group.", "Formation energies here have false steps from one lanthanide to the next. In our tests against measurement, and relative to La₂O₃, the sesquioxides in plain r²SCAN are bound too weakly by 0.4 eV for each Pr, 0.25 for Nd and 0.1 for Sm, and too strongly for Tb to Tm. The steps are smaller in alloys. The energy above the hull mostly cancels these steps. These calculations overstate the lanthanides' contraction. In our r²SCAN tests against measured cells, insulators' volumes were typically 2% too large with Pr or Nd and 1 to 2% too small with Dy to Tm, against 0.5% too large with Y, La or Lu.", "No moments survive from a start with parallel spins.", "The band gap is indirect, from X to Γ. The least direct gap lies at Γ.", "The earlier builds can't add it with PAW files that hold 4f electrons in the core. The two runs' gaps are 1.34 eV with the coupling and 1.76 eV without it, and the gap that is given adds that change to the ground state's own."]}, "run_times": {"relaxation_and_ground_state": ["Our DFT code, r²SCAN single point (8 atoms, 64 k-points, spin-polarised): 5 s on 4 vCPUs (Intel Xeon 6975P-C).", "Our DFT code, r²SCAN relaxation, 2 runs (8 atoms): 7 s (64 k-points, 6 steps) and 10 s (256 k-points, 4 steps) on 4 vCPUs.", "Our DFT code, r²SCAN single point with band energies, 2 runs (8 atoms, 64 k-points): 4 s (bands at 14 k-points) and 7 s (bands at 63 k-points) on 4 vCPUs (AMD EPYC).", "Our DFT code, r²SCAN single point with band energies (8 atoms, 36 k-points, bands at 12 k-points): 24 s on 4 vCPUs (Intel Xeon).", "Our DFT code, r²SCAN+SOC single point with band energies (8 atoms, 36 k-points, bands at 12 k-points, with a search for the band edges over many further k-points): 36 s on 4 vCPUs (Intel Xeon).", "Together these used 6.2 vCPU-minutes."]}}